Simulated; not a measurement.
{"formula": "Mg9GaSn2", "space_group": "P4/mmm", "property": "Mössbauer parameters", "of": {"nucleus": "119Sn"}, "method": {"name": "r²SCAN", "program": "dft", "known_error": "In our tests its isomer shifts missed 27 measured ones by 0.12 mm/s on average, and its splittings were typically a quarter off, and too large for tin(II)."}, "notes": ["The parameters are for atoms at rest. Velocities are for the γ ray of 23.87 keV.", "The isomer shift is against CaSnO₃ or SnO₂, from the density at the nucleus by a straight line that is fitted to the measured shifts of 27 sites. How well it ranks similar crystals hasn't been tested.", "Spin–orbit coupling is left out, which can move the gradients at and beside Sn. In our tests it moved some heavy elements' by next to nothing, and Bi's in Bi₂Se₃ by over half."], "caution": "Some of these results are doubtful; see the notes after them.", "values": {"sites": {"Sn": {"isomer_shift_mm_per_s": 2.03, "quadrupole_splitting_mm_per_s": null}}}, "structure": {"cell": {"a": 4.408, "c": 13.295}, "sites": [["Mg", "1a", 0, 0, 0], ["Mg", "2e", 0, 0.5, 0.5], ["Mg", "2g", 0, 0, 0.3303], ["Mg", "4i", 0, 0.5, 0.1585], ["Ga", "1c", 0.5, 0.5, 0], ["Sn", "2h", 0.5, 0.5, 0.3295]], "relaxed_in": "r²SCAN", "starting_structure": "a calculated one from the Alexandria database"}, "ground_state": {"method": "r²SCAN", "program": "dft", "energy_above_hull_meV_per_atom": 49, "magnetic_order": "none"}, "notes_on_the_results": {"notes": ["At Sn the quadrupole splitting comes out as 0.20 mm/s in size. That isn't given as a value, since a coarser mesh of k-points changes it by 0.05 mm/s."]}, "run_times": {"this_property": ["r²SCAN single point with electric field gradients (12 atoms, 726 k-points): 9 s on 16 vCPUs (AMD EPYC).", "r²SCAN single point with electric field gradients (12 atoms, 384 k-points): 20 s on 4 vCPUs (AMD EPYC).", "Together these used 3.7 vCPU-minutes."]}}